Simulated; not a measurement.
{"formula": "ScZr9O20", "space_group": "P1", "property": "surface energy and work function", "of": {"face": "(1 1 0)", "terminations": ["5 O, with 5 Zr at 1.01 Å beneath it as cut", "5 O, with ScZr4 at 1.02 Å beneath it as cut"]}, "method": {"name": "r²SCAN on a slab", "program": "dft", "known_error": "In our r²SCAN tests on four faces of Fe and Ni, work functions were 0.25 to 1.0 eV too low, and Fe's mean surface energy matched measurement; other magnets' are untested."}, "notes": ["The slab was started in the crystal's magnetic order, and no other was tried at the face.", "The surface stress is rough: in our test on one face of a metal, it went from 0.8 to 1.9 N/m with the mesh and the thickness.", "The cut breaks 27.5 Zr–O (2.31 to 2.49 Å) and 3.1 Sc–O (2.43 to 2.49 Å) bonds per nm², for the two new faces together.", "The slab's two sides differ, so its energy and stress are their means, and any pair of numbers is in the order of the terminations.", "The slab is bare and stoichiometric. A learned potential (PET-OMat) chose its cut and starting positions, from which r²SCAN relaxed it, with its middle held. A reconstruction may have been missed, and no other thickness was tried.", "The remaining notes are on the crystal's structure and ground state.", "Without a U, r²SCAN can turn an insulating oxide or halide with moments into a metal.", "r²SCAN can give a metal moments that are too large, or that the real one lacks, and can choose the wrong order."], "caution": "Some of these results are doubtful; see the notes after them.", "values": {"mean_surface_energy_J_per_m2": 1.14, "work_function_eV": null, "mean_tensile_surface_stress_averaged_over_directions_N_per_m": 0.8, "outer_atoms_move_out_from_slab_middle_A": [{"O": {"least": -0.27, "greatest": 0.06}}, {"O": {"least": -0.3, "greatest": 0.12}}]}, "structure": {"cell": {"a": 6.317, "b": 7.281, "c": 8.083, "alpha": 77.34, "beta": 75.37, "gamma": 72.56}, "sites": [["Sc", "1a", -0.0025, 0.0017, 0.0007], ["Zr", "1a", 0.0001, 0.4991, 0.9997], ["Zr", "1a", 0.198, 0.8005, 0.6092], ["Zr", "1a", 0.2003, 0.2989, 0.6042], ["Zr", "1a", 0.3889, 0.6061, 0.1983], ["Zr", "1a", 0.397, 0.0996, 0.1947], ["Zr", "1a", 0.6014, 0.8979, 0.8045], ["Zr", "1a", 0.6075, 0.3958, 0.8028], ["Zr", "1a", 0.7957, 0.1985, 0.3935], ["Zr", "1a", 0.7944, 0.7019, 0.3979], ["O", "1a", 0.0223, 0.6681, 0.1668], ["O", "1a", 0.0728, 0.2258, 0.1479], ["O", "1a", 0.1063, 0.076, 0.4662], ["O", "1a", 0.1841, 0.6225, 0.4424], ["O", "1a", 0.2178, 0.4818, 0.762], ["O", "1a", 0.291, 0.0171, 0.731], ["O", "1a", 0.319, 0.8822, 0.0592], ["O", "1a", 0.381, 0.4199, 0.0394], ["O", "1a", 0.4108, 0.2731, 0.362], ["O", "1a", 0.4753, 0.8244, 0.3409], ["O", "1a", 0.5203, 0.6747, 0.6605], ["O", "1a", 0.5821, 0.2282, 0.6352], ["O", "1a", 0.6117, 0.0879, 0.9556], ["O", "1a", 0.6794, 0.6187, 0.9413], ["O", "1a", 0.7057, 0.4814, 0.2653], ["O", "1a", 0.7774, 0.0161, 0.2392], ["O", "1a", 0.8126, 0.8778, 0.5622], ["O", "1a", 0.8867, 0.4246, 0.538], ["O", "1a", 0.9259, 0.279, 0.8583], ["O", "1a", 0.9764, 0.8208, 0.8432]], "relaxed_in": "r²SCAN", "starting_structure": "a calculated one from the Materials Project", "slab": {"atoms": 90, "thickness_A": 15.6, "surface_cell": {"a": 8.08, "b": 8.08, "gamma": 90.0}}}, "ground_state": {"method": "r²SCAN", "program": "dft", "energy_above_hull_meV_per_atom": 74, "magnetic_order": "ferromagnetic", "kind_of_order_is_decided_in_this_method": false}, "notes_on_the_results": {"notes": ["The crystal has next to no gap, but the slab has one of 0.49 eV, and its Fermi level is taken at the middle of that. So its levels are unreliable, and aren't given as values.", "By its gap, even the slab's middle seems to have lost the crystal's carriers. So the surface energy and stress may depend on the slab's thickness, and needn't be a thick crystal's.", "Another cut of this face gives 1.14 J/m², as the mean of its two sides.", "The remaining notes are on the crystal's structure and ground state.", "The magnetic order is undecided, since the lowest states are too close to rank with confidence.", "The ground state's Fermi level lies about 0.2 eV below a gap of about 4.4 eV, with 1 hole between them for every 30 atoms. A functional without exact exchange, or a high symmetry, can spread out a carrier that the real crystal traps."]}, "run_times": {"this_property": ["The learned potential PET-OMat, first guess at the structure, which DFT may not use (30 atoms): 15 s on 4 vCPUs (AMD EPYC).", "The learned potential PET-OMat, screening and relaxations of candidate slabs, 6 runs: from 10 s (at most 96 atoms) to 8.0 min (at most 96 atoms, 8 faces) on 16 vCPUs (AMD EPYC), summing to 22 min.", "r²SCAN relaxation in a fixed cell, 4 runs (spin-polarised, cell with vacuum): from 15 min (90 atoms, 25 k-points, 13 steps) to 29 min (120 atoms, 20 k-points, 19 steps) on 16 vCPUs (AMD EPYC), summing to 83 min.", "r²SCAN single point, 7 runs (spin-polarised): from 5.0 min (30 atoms, 637 k-points) to 12 min (120 atoms, 35 k-points, cell with vacuum) on 16 vCPUs (AMD EPYC), summing to 52 min.", "r²SCAN single point with band energies, 3 runs (spin-polarised, cell with vacuum): from 8.7 min (90 atoms, 49 k-points, bands at 20 k-points) to 16 min (120 atoms, 35 k-points, bands at 17 k-points) on 16 vCPUs (AMD EPYC), summing to 35 min.", "Together these used 51 vCPU-hours.", "These runs were for 4 cuts of its faces together."]}}